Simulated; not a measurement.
{"formula": "C2H10F7N2Ta", "space_group": "C2/c", "property": "electric field gradients and quadrupole couplings", "method": {"name": "r²SCAN+rVV10", "program": "dft", "known_error": "In our tests on 74 crystals, 83 quadrupole couplings of various elements lay typically 10% from the measured ones, and within 25% four times in five, though small ones can be far off."}, "notes": ["The gradients are for atoms at rest. Vzz is the tensor's principal value of largest size. A coupling is the size of eQVzz/h, for the isotope's tabulated quadrupole moment Q (Stone, IAEA, INDC(NDS)-0833, 2021). A site's number counts its element's sites in the structure's order.", "Spin–orbit coupling is left out, which can move the gradients at and beside Ta. In our tests it moved some heavy elements' by next to nothing, and Bi's in Bi₂Se₃ by over half.", "Our tests had no ²H, and no ¹⁴N in a molecule. Where water or a CH₃, NH₃ or NH₄ group turns, a measured coupling is an average, and can be far smaller.", "The remaining notes are on the crystal's structure and ground state.", "In a crystal of molecules, the gap in r²SCAN+rVV10 was typically 35 to 45% narrower than by G₀W₀ in our tests.", "With spin–orbit coupling a gap in r²SCAN+rVV10 is usually too narrow, so it needn't be nearer the real one than the gap without."], "values": {"sites": {"N": {"Vzz_1e21_V_per_m2": 2.47, "asymmetry": 0.13, "Vzz_axis": "towards a neighbouring C", "isotope": "14N", "quadrupole_coupling_size_MHz": 1.22, "highest_NQR_line_MHz": 0.954}, "H1": {"Vzz_1e21_V_per_m2": 2.68, "asymmetry": 0.09, "isotope": "2H", "quadrupole_coupling_size_MHz": 0.185, "highest_NQR_line_MHz": 0.143}, "H2": {"Vzz_1e21_V_per_m2": 2.66, "asymmetry": 0.07, "isotope": "2H", "quadrupole_coupling_size_MHz": 0.183, "highest_NQR_line_MHz": 0.141}, "H3": {"Vzz_1e21_V_per_m2": 2.77, "asymmetry": 0.04, "isotope": "2H", "quadrupole_coupling_size_MHz": 0.192, "highest_NQR_line_MHz": 0.145}, "H4": {"Vzz_1e21_V_per_m2": 2.81, "asymmetry": 0.02, "isotope": "2H", "quadrupole_coupling_size_MHz": 0.194, "highest_NQR_line_MHz": 0.146}, "H5": {"Vzz_1e21_V_per_m2": 2.77, "asymmetry": 0.03, "isotope": "2H", "quadrupole_coupling_size_MHz": 0.191, "highest_NQR_line_MHz": 0.145}, "Ta": {"Vzz_1e21_V_per_m2": -7.92, "asymmetry": 0.49, "isotope": "181Ta", "quadrupole_coupling_size_MHz": 607, "highest_NQR_line_MHz": 127}, "C": {"Vzz_1e21_V_per_m2": 3.59, "asymmetry": 0.37}, "F1": {"Vzz_1e21_V_per_m2": 8.05, "asymmetry": 0.54}, "F2": {"Vzz_1e21_V_per_m2": 9.44, "asymmetry": 0.61}, "F3": {"Vzz_1e21_V_per_m2": 8.36, "asymmetry": 0.57}, "F4": {"Vzz_1e21_V_per_m2": 4.38, "asymmetry": 0.64}}}, "structure": {"cell": {"a": 9.697, "b": 7.565, "c": 11.463, "beta": 107.13}, "sites": [["N", "8f", 0.1617, 0.0102, 0.4425], ["H", "8f", 0.1095, 0.1277, 0.0819], ["H", "8f", 0.113, 0.1056, 0.5973], ["H", "8f", 0.124, 0.0819, 0.8743], ["H", "8f", 0.149, 0.1326, 0.4017], ["H", "8f", 0.2695, 0.0139, 0.9844], ["Ta", "4e", 0, 0.5498, 0.25], ["C", "8f", 0.0801, 0.0033, 0.0329], ["F", "4e", 0, 0.8166, 0.25], ["F", "8f", 0.0902, 0.3426, 0.3461], ["F", "8f", 0.0881, 0.3668, 0.9196], ["F", "8f", 0.1781, 0.4319, 0.7113]], "relaxed_in": "r²SCAN+rVV10", "starting_structure": "a measured one from the Crystallography Open Database"}, "ground_state": {"method": "r²SCAN+rVV10", "program": "dft", "energy_above_hull_meV_per_atom": 0, "magnetic_order": "none"}, "notes_on_the_results": {"notes": ["Among the atoms of N, Vzz lies along 2 different directions.", "By Löwdin's projections, N's p orbital along the axis of Vzz holds 1.26 electrons, and the two across it 1.42 each on average. These counts move charge from anions to cations, so they compare only between sites with like neighbours, and to about 0.03 electron. In our tests an imbalance of under 0.2 electron followed the gradient poorly."]}, "run_times": {"this_property": ["r²SCAN+rVV10 single point with electric field gradients (44 atoms, 108 k-points): 18 s on 16 vCPUs (Intel Xeon).", "r²SCAN+rVV10 single point (44 atoms, 108 k-points): 24 s on 16 vCPUs (Intel Xeon).", "Together these used 11 vCPU-minutes."]}}